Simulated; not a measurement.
{"formula": "Sr2CdZnO2S2", "space_group": "P3m1", "property": "refractive index and optical absorption", "method": {"name": "r²SCAN by independent particles, moved to HSE06's gap, without excitons, local fields, phonons or spin–orbit coupling", "program": "dft", "known_error": "In our tests on 54 crystals with direct gaps over 1.2 eV, it missed the refractive index measured below the gap by 3% on average, while Abbe numbers were about a quarter too high, and absorption near the edge was often only half the measured."}, "notes": ["The onsets share the error of HSE06's gap. In our tests on 150 semiconductors to which it gave 1 to 4 eV, HSE06 missed the measured gap by 0.3 eV on average, and was up to about 1 eV too narrow in ionic ones.", "The remaining notes are on the crystal's structure and ground state.", "The gap in r²SCAN is typically 20 to 30% too narrow, by our tests."], "structure": {"cell": {"a": 3.968, "c": 11.96}, "sites": [["Sr", "1a", 0, 0, 0], ["Sr", "1b", "1/3", "2/3", 0.478], ["Cd", "1c", "2/3", "1/3", 0.7212], ["Zn", "1c", "2/3", "1/3", 0.2207], ["O", "1c", "2/3", "1/3", 0.0636], ["O", "1c", "2/3", "1/3", 0.5436], ["S", "1a", 0, 0, 0.2904], ["S", "1b", "1/3", "2/3", 0.815]], "relaxed_in": "r²SCAN", "starting_structure": "a calculated one from the Open Quantum Materials Database"}, "values": {"refractive_index_at_long_wavelengths": 2.08, "electronic_permittivity": 4.33, "refractive_index_at_589_nm": 2.16, "refractive_index_at_589_nm_by_polarisation": {"across c": 2.2, "along c": 2.09}, "birefringence_at_long_wavelengths": 0.09, "birefringence_at_589_nm": 0.109, "abbe_number": 18, "onset_of_direct_absorption_at_1_per_μm_eV": 3.24, "onset_above_band_gap_eV": 0.04, "onset_of_direct_absorption_at_10_per_μm_eV": 4.16, "direct_absorption_at_589_nm_per_μm": 0, "efficiency_of_an_ideal_solar_cell_0.5_μm_thick_by_direct_absorption_percent": 2.5}, "ground_state": {"method": "r²SCAN", "program": "dft", "energy_above_hull_meV_per_atom": 4, "magnetic_order": "none"}, "notes_on_the_results": {"notes": ["Every transition is moved up by 0.60 eV, which makes the least direct gap 3.20 eV, as in HSE06. That is also its band gap.", "The transition across r²SCAN's least direct gap, at Γ, is allowed: its Kane energy 2|p|²/m is 3.94 eV, as a mean over polarisations (5.9 across c and 0.00 along c). That is summed over the 2 transitions within about 0.03 eV of the lowest.", "Some polarisation reaches 1 per μm at 3.22 eV, and at 3.41 eV all of them do, a spread of 0.19 eV. By axis, it is first reached at 3.22 eV across c and 3.41 eV along c.", "Up to 10 eV, the mean ε₂, smoothed by 0.1 eV, has peaks of 4.2 at 5.6 eV, 7.0 at 6.6 eV, 8.2 at 7.5 eV and 6.2 at 8.4 eV."]}, "run_times": {"this_property": ["HSE06 single point (8 atoms, 72 k-points): 15 s on 16 vCPUs (Intel Xeon).", "r²SCAN single point with independent-particle optics (8 atoms, 144 k-points, 80 bands, k·p interpolation between the k-points): 55 s on 4 vCPUs (Intel Xeon).", "r²SCAN single point with independent-particle optics (8 atoms, 144 k-points, 1 k-point for the optics, 26 empty bands): 24 s on 4 vCPUs (Intel Xeon).", "Together these used 9.3 vCPU-minutes."]}}